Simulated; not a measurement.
{"formula": "HgAsP", "space_group": "P-1", "property": "band gap", "method": {"name": "HSE06, without phonons or spin–orbit coupling, but for the values that name the coupling", "program": "dft", "known_error": "In our tests HSE06 closed several narrow gaps, of up to 0.3 eV, and an optical one of 0.75 eV. A zero can also be false where the real crystal has a lower symmetry."}, "caution": "The crystal's structure or ground state is in some doubt; see the notes after the results.", "values": {"band_gap_eV": 0.0, "band_gap_with_spin_orbit_eV": 0.0}, "structure": {"cell": {"a": 4.407, "b": 4.449, "c": 7.696, "alpha": 68.12, "beta": 92.12, "gamma": 77.87}, "sites": [["Hg", "2i", 0.2312, 0.2387, -0.0104], ["As", "2i", 0.45, 0.7461, 0.6295], ["P", "2i", 0.1281, 0.66, 0.3988]], "relaxed_in": "r²SCAN+rVV10", "starting_structure": "a calculated one from the Alexandria database"}, "ground_state": {"method": "r²SCAN+rVV10", "program": "dft", "energy_above_hull_meV_per_atom": 105, "band_gap_eV": 0.0, "band_gap_with_spin_orbit_eV": 0.0, "magnetic_order": "none"}, "notes_on_the_results": {"notes": ["When HSE06 is made self-consistent with spin–orbit coupling, there is still no gap.", "The remaining notes are on the crystal's structure and ground state.", "The crystal's relaxation moved far from the starting structure."]}, "run_times": {"this_property": ["HSE06 single point with band energies (6 atoms, 108 k-points, bands at 12 k-points): 26 s on 16 vCPUs (AMD EPYC).", "r²SCAN+SOC single point with band energies (6 atoms, 216 k-points, with a search for the band edges over many further k-points): 15 s on 16 vCPUs (AMD EPYC).", "HSE06+SOC single point with band energies (6 atoms, 108 k-points, bands at 3 k-points): 2.2 min on 16 vCPUs (AMD EPYC).", "r²SCAN single point (6 atoms, 75 k-points): 8 s on 4 vCPUs (AMD EPYC).", "r²SCAN single point (6 atoms, 726 k-points): 13 s on 16 vCPUs (AMD EPYC).", "r²SCAN single point with band energies (6 atoms, 405 k-points, bands at 889 k-points): 19 s on 16 vCPUs (AMD EPYC).", "Together these used 56 vCPU-minutes."]}}